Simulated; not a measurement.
{"formula": "YIrCu", "space_group": "Imma", "property": "orbital make-up of the electronic states", "method": {"name": "r²SCAN, with Löwdin's projections of the states", "program": "our DFT code", "known_error": "In our tests on 61 crystals, our DFT code and VASP agreed within 0.05 eV on a centre and 1 point on a share nine times in ten, but another choice of orbitals often changes a share by 10 to 60% of itself, and typically moves a centre by 0.1 eV, or by 0.3 for an early metal's d and 0.7 for a metal's p."}, "notes": ["Our DFT code projects the states on free atoms' orbitals, made orthogonal by Löwdin's method, and our own script averages over energy, so counts and shares are approximate.", "A shell's centre is the mean energy of the middle 80% of its filled states, over all its element's atoms, and its marks are the means around their 10% and 90% points. Its count includes its share of the bonds, so a formally empty shell has one too.", "Energies are from the Fermi level, and states are counted down to −12 eV, or −17 for Y 4d. A shell may have gaps between its marks, so its centre is a mean and needn't be a level. Weight in a distant band can pull a mark far out, and the centre too.", "Densities of states are of both spins, and are converged to about 5%, except beside narrow peaks and in dips. Those at the Fermi level are averaged over about 0.1 eV, so beside a steep edge they take in its tail.", "The rest of the states lies in shells that aren't named, such as most elements' outer s, or in no orbital, as between the atoms. Most metals' empty p shells aren't projected on, so their neighbours' counts and shares take in part of that weight.", "The d shell of Y is wide enough to take in part of the neighbours' states, so its weight in the filled states and at the Fermi level can be too high.", "These states are calculated without spin–orbit coupling, which would split Ir 5d."], "structure": {"cell": {"a": 4.948, "b": 5.53, "c": 7.448}, "sites": [["Y", "4e", 0, 0.25, 0.6236], ["Ir", "4a", 0, 0, 0], ["Cu", "4c", 0.25, 0.25, 0.25]], "relaxed_in": "r²SCAN", "starting_structure": "a calculated one from the Alexandria database"}, "values": {"filled_shells": {"Y 4d": {"electrons_per_atom": 2.2, "centre_eV": -2.86, "lower_mark_eV": -5.2, "upper_mark_eV": -0.5}, "Ir 5d": {"electrons_per_atom": 8.1, "centre_eV": -2.75, "lower_mark_eV": -4.6, "upper_mark_eV": -0.9}, "Cu 3d": {"electrons_per_atom": 9.7, "centre_eV": -3.26, "lower_mark_eV": -4.4, "upper_mark_eV": -1.9}}, "states_at_the_fermi_level_per_eV_per_atom": 0.47, "mean_states_per_eV_per_atom_in_ranges_from_the_fermi_level": {"−1.5 to 0 eV": 0.66, "−0.3 to 0 eV": 0.51, "0 to 0.3 eV": 0.51, "0 to 1.5 eV": 0.58}, "shares_at_the_fermi_level_percent": {"Y 4d": 32, "Ir 5d": 31, "Cu 3d": 8, "the rest": 29}, "states_at_the_fermi_level_per_eV_per_atom_of_its_element": {"Y 4d": 0.46, "Ir 5d": 0.43, "Cu 3d": 0.12}}, "ground_state": {"method": "r²SCAN", "program": "our DFT code", "energy_above_hull_meV_per_atom": 3, "magnetic_order": "none"}, "notes_on_the_results": {"notes": ["Within 1.5 eV of the Fermi level the density of states, per eV and atom and averaged over about 0.1 eV, is highest (1.02) at the upper end of that range. Within 1.5 eV of the Fermi level it is lowest (0.40) at +0.80 eV."]}, "run_times": {"this_property": ["Our DFT code, r²SCAN single point with density of states (6 atoms, 10×10×10 k-mesh, 18×18×18 k-mesh for the density of states): 28 s on 16 vCPUs (AMD EPYC)."]}}